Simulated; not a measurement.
{"formula": "LiBaP", "space_group": "P6_3/mmc", "property": "Seebeck coefficient against doping and temperature", "of": {"carriers": "electrons"}, "method": {"name": "Boltzmann equation at a constant relaxation time, on HSE06's bands with spin–orbit coupling, as our own script fitted them to its levels and r²SCAN's", "program": "The DFT code and BoltzTraP2 26.3.1", "known_error": "In our only tests with gaps over 1 eV in r²SCAN, on three oxides and TiCoSb, whose gaps reach 2.2 eV, it fell short of all 14 measured coefficients, typically by a third. Our checks add no k-points between the lines that a note describes, so a value can occasionally be off by several times what they show, above all where many bands cross near an edge, as in a supercell."}, "notes": ["Each mass is that of one parabolic band with as many electrons and the same conductivity or Seebeck coefficient.", "The values without an axis are for grains of all orientations side by side.", "While one sign of carrier conducts, the coefficient depends on how the relaxation time changes with energy, and not on its length. The second set of values has scattering in proportion to the density of states, which in doped crystals missed measurements by more, nearly always falling short, and sometimes had the wrong sign.", "The highest power factor is sought among the dopings of 10¹⁷ to 10²¹ per cm³ that give the coefficient the carriers' own sign, and leave the Fermi level within 0.5 eV of the gap.", "Doping only moves the Fermi level in the static crystal's bands, which is crude at 10²¹ per cm³. Phonon drag and polarons are left out, and whether the crystal can be so doped or so heated isn't calculated.", "The remaining notes are on the crystal's structure and ground state.", "The gap in r²SCAN+rVV10 is typically 20 to 30% too narrow, by our tests."], "values": {"net_doping_per_cm3": [1e+18, 1e+19, 1e+20, 1e+21], "seebeck_coefficient_microvolt_per_K": {"300 K": [-531, -334, -154, -45], "600 K": [-627, -429, -238, -90], "900 K": [-688, -490, -296, -130]}, "seebeck_coefficient_with_scattering_by_density_of_states_microvolt_per_K": {"300 K": [-478, -283, -110, -13], "600 K": [-567, -370, -180, -30], "900 K": [-619, -421, -226, -56]}, "seebeck_coefficient_by_axis_microvolt_per_K": {"a": {"300 K": [-529, -333, -154, -46], "600 K": [-628, -430, -239, -93], "900 K": [-691, -493, -299, -135]}, "c": {"300 K": [-534, -337, -154, -41], "600 K": [-624, -426, -234, -82], "900 K": [-680, -482, -287, -118]}}, "conductivity_over_relaxation_time_1e18_per_ohm_m_s": {"300 K": [0.066, 0.66, 6.4, 52], "600 K": [0.061, 0.6, 5.9, 49], "900 K": [0.054, 0.54, 5.3, 44]}, "conductivity_over_relaxation_time_by_axis_1e18_per_ohm_m_s": {"a": {"300 K": [0.071, 0.71, 6.8, 57], "600 K": [0.065, 0.65, 6.3, 54], "900 K": [0.058, 0.58, 5.7, 49]}, "c": {"300 K": [0.056, 0.56, 5.5, 43], "600 K": [0.052, 0.52, 5.0, 40], "900 K": [0.045, 0.45, 4.4, 35]}}, "undoped_seebeck_coefficient_microvolt_per_K": {"900 K": -236}, "undoped_seebeck_coefficient_with_scattering_by_density_of_states_microvolt_per_K": {"900 K": 97}, "undoped_seebeck_coefficient_by_axis_microvolt_per_K": {"a": {"900 K": -278}, "c": {"900 K": -137}}, "undoped_conductivity_over_relaxation_time_1e18_per_ohm_m_s": {"900 K": 0.00038}, "undoped_conductivity_over_relaxation_time_by_axis_1e18_per_ohm_m_s": {"a": {"900 K": 0.0004}, "c": {"900 K": 0.00034}}, "undoped_carriers_of_each_sign_per_cm3": {"900 K": 4200000000000000.0}, "fermi_level_above_the_conduction_band_bottom_eV": {"300 K": [-0.09, -0.03, 0.05, 0.23], "600 K": [-0.25, -0.13, 0.0, 0.22], "900 K": [-0.43, -0.25, -0.06, 0.19]}, "conductivity_mass_in_electron_masses": {"300 K": [0.43, 0.43, 0.44, 0.54], "600 K": [0.47, 0.47, 0.48, 0.58], "900 K": [0.52, 0.52, 0.54, 0.64]}, "seebeck_mass_in_electron_masses": {"300 K": [1.3, 1.3, 1.4, 1.5], "600 K": [1.4, 1.4, 1.4, 1.6], "900 K": [1.5, 1.5, 1.5, 1.7]}, "highest_power_factor_over_relaxation_time_1e10_W_per_m_K2_s": {"300 K": 15, "600 K": 42, "900 K": 76}, "doping_at_that_power_factor_per_cm3": {"300 K": 1e+20, "600 K": 4e+20, "900 K": 9e+20}, "seebeck_coefficient_at_that_power_factor_microvolt_per_K": {"300 K": -131, "600 K": -134, "900 K": -137}, "gap_of_these_bands_eV": 1.64}, "structure": {"cell": {"a": 4.501, "c": 8.673}, "sites": [["Li", "2c", "1/3", "2/3", 0.25], ["Ba", "2a", 0, 0, 0], ["P", "2d", "1/3", "2/3", 0.75]], "relaxed_in": "r²SCAN+rVV10", "starting_structure": "a calculated one from the Materials Project"}, "ground_state": {"method": "r²SCAN+rVV10", "program": "dft", "energy_above_hull_meV_per_atom": 0, "magnetic_order": "none"}, "notes_on_the_results": {"notes": ["The bands are r²SCAN's, corrected by a fit to HSE06's own levels at 55 k-points. Near the edges the fit misses a point that is left out of it by about 1 meV, on average.", "The bands have a gap of 1.64 eV, against a gap of 1.33 eV in r²SCAN with spin–orbit coupling.", "Within 0.3 eV of their bottom, the conduction bands have minima at M (3 valleys) and at Γ (one valley, 0.01 eV higher). Valleys with a barrier of under 15 meV between them count as one. Where two bands cross, the interpolation can make the crossing look like a valley.", "The sums count the calculated bands' states within 1.2 eV of the band edges, with BoltzTraP2's limit on the Fermi function's argument (fd._FD_XMAX) set to 60. For the second set, our script finds the mean squared velocity at each energy in bins of 0.005 meV, on up to eight randomly shifted k-meshes.", "BoltzTraP2 interpolated the bands from 330 k-points that symmetry leaves distinct, and misses further points near the edges by about 1 meV. The crystal's lattice planes lie up to 8.7 Å apart, so each k-point near a band edge was put on a line of 20 across the zone, at right angles to those planes. As a check, the sums were repeated with lines of half as many, and with a Fourier series that is smoother from one line to the next, each time with other random shifts. That changes the given tables of Seebeck coefficients and conductivities by 3% or less, with a coefficient's size taken as at least 86 μV/K and at most 500.", "The undoped values hang on the gap, and the coefficient above all on the assumption that electrons and holes have the same relaxation time. At 900 K the two sets disagree even in its sign, so the bands alone don't settle it. At 900 K they hold only for a perfect crystal, since a real one's defects can outnumber so few carriers. At 300 and 600 K so few carriers cross the gap that they aren't given."]}, "run_times": {"this_property": ["r²SCAN single point, 2 runs (6 atoms): 4 s (75 k-points) and 6 s (320 k-points) on 4 vCPUs (AMD EPYC).", "r²SCAN single point with band energies, 2 runs (6 atoms, 75 k-points): 5 s (bands at 18 k-points) and 7 s (bands at 56 k-points) on 4 vCPUs (AMD EPYC).", "r²SCAN+SOC single point with band energies, 4 runs (6 atoms, 75 k-points): from 8 s (bands at 10 k-points) to 12 s (bands at 30 k-points) on 4 vCPUs (AMD EPYC), summing to 39 s.", "r²SCAN+SOC single point with band energies, 2 runs (6 atoms, 75 k-points): 8 s (bands at 62 k-points) and 8 s (bands at 37 k-points) on 16 vCPUs (AMD EPYC).", "Gaussian-process model of a hybrid's correction to the bands, 3 runs: 1 to 2 s each on 4 vCPUs (Intel Xeon), summing to 4 s.", "HSE06+SOC single point with band energies, 2 runs (6 atoms, 75 k-points, light settings): 63 s (bands at 20 k-points) and 67 s (bands at 25 k-points) on 16 vCPUs (AMD EPYC).", "r²SCAN+SOC single point with band energies (6 atoms, 75 k-points, bands at 227 k-points): 33 s on 16 vCPUs (Intel Xeon).", "BoltzTraP2, band interpolation and Boltzmann transport, 3 runs (6 atoms, 7 bands): from 18 s (260 irreducible k-points) to 19 s (330 irreducible k-points) on 4 vCPUs (AMD EPYC), summing to 55 s.", "BoltzTraP2, band interpolation and search for valleys (6 atoms, 7 bands, 109 irreducible k-points): 4 s on 4 vCPUs (AMD EPYC).", "Together these used 56 vCPU-minutes."]}}